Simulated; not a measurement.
{"formula": "K2Mg(CO3)2", "space_group": "R-3m", "property": "orbital make-up of the electronic states", "method": {"name": "r²SCAN, with Löwdin's projections of the states", "program": "our DFT code", "known_error": "In our tests on 61 crystals, our DFT code and VASP agreed within 0.05 eV on a centre and 1 point on a share nine times in ten, but another choice of orbitals often changes a share by 10 to 60% of itself, and typically moves a centre by 0.1 eV, or by 0.3 for an early metal's d and 0.7 for a metal's p."}, "notes": ["Our DFT code projects the states on free atoms' orbitals, made orthogonal by Löwdin's method, and our own script averages over energy, so counts and shares are approximate.", "A shell's centre is the mean energy of the middle 80% of its filled states, over all its element's atoms, and its marks are the means around their 10% and 90% points. Its count includes its share of the bonds, so a formally empty shell has one too.", "What a shell has below the lowest energy that is counted, as in the 2s bands of N, O and F, is left out, so its count can be short.", "Energies are from the valence-band top, and states are counted down to −12 eV, or −17 for K 3p. A shell may have gaps between its marks, so its centre is a mean and needn't be a level. Weight in a distant band can pull a mark far out, and the centre too.", "The shares of the highest filled and the lowest empty state are means over any states that are degenerate with them. Those within 0.3 eV can differ, since a flatter band nearby can outweigh that state.", "The rest of the states lies in shells that aren't named, such as most elements' outer s, or in no orbital, as between the atoms. Most metals' empty p shells aren't projected on, so their neighbours' counts and shares take in part of that weight.", "The remaining notes are on the crystal's structure and ground state.", "The gap in r²SCAN is typically 20 to 30% too narrow, by our tests."], "structure": {"cell": {"a": 5.154, "c": 17.184}, "sites": [["K", "6c", 0, 0, 0.2103], ["Mg", "3a", 0, 0, 0], ["C", "6c", 0, 0, 0.404], ["O", "18h", 0.1443, 0.8557, 0.5947]], "relaxed_in": "r²SCAN", "starting_structure": "a calculated one from the Materials Project"}, "values": {"filled_shells": {"K 3p": {"electrons_per_atom": 6.0, "centre_eV": -11.98, "lower_mark_eV": -12.2, "upper_mark_eV": -11.7}, "C 2p": {"electrons_per_atom": 1.4, "centre_eV": -6.27, "lower_mark_eV": -6.9, "upper_mark_eV": -5.7}, "O 2p": {"electrons_per_atom": 4.9, "centre_eV": -3.38, "lower_mark_eV": -7.5, "upper_mark_eV": -0.9}}, "shares_within_0.3_eV_of_the_valence_band_top_percent": {"O 2p": 99, "the rest": 1}, "shares_within_0.3_eV_of_the_conduction_band_bottom_percent": {"C 2p": 50, "O 2p": 31, "the rest": 19}, "shares_of_the_highest_filled_state_percent": {"O 2p": 100}, "shares_of_the_lowest_empty_state_percent": {"C 2p": 49, "O 2p": 29, "the rest": 21}}, "ground_state": {"method": "r²SCAN", "program": "our DFT code", "energy_above_hull_meV_per_atom": 0, "magnetic_order": "none"}, "notes_on_the_results": {"notes": ["The highest energy at which K 3p holds most of the states is −11.68 eV, and the next band begins 2.15 eV above that."]}, "run_times": {"this_property": ["Our DFT code, r²SCAN single point with density of states (11 atoms, 6×6×6 k-mesh, 13×13×13 k-mesh for the density of states): 12 s on 16 vCPUs (AMD EPYC)."]}}